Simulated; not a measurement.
{"formula": "LiVS2", "space_group": "P-3m1", "property": "orbital make-up of the electronic states", "method": {"name": "r²SCAN, with Löwdin's projections of the states", "program": "our DFT code", "known_error": "In our tests on 61 crystals, our DFT code and VASP agreed within 0.05 eV on a centre and 1 point on a share nine times in ten, but another choice of orbitals often changes a share by 10 to 60% of itself, and typically moves a centre by 0.1 eV, or by 0.3 for an early metal's d and 0.7 for a metal's p."}, "notes": ["Our DFT code projects the states on free atoms' orbitals, made orthogonal by Löwdin's method, and our own script averages over energy, so counts and shares are approximate.", "A shell's centre is the mean energy of the middle 80% of its filled states, over all its element's atoms, and its marks are the means around their 10% and 90% points. Its count includes its share of the bonds, so a formally empty shell has one too.", "Energies are from the Fermi level, and states are counted down to −17 eV. A shell may have gaps between its marks, so its centre is a mean and needn't be a level. Weight in a distant band can pull a mark far out, and the centre too.", "Densities of states are of both spins, and are converged to about 5%, except beside narrow peaks and in dips. Those at the Fermi level are averaged over about 0.1 eV, so beside a steep edge they take in its tail.", "The rest of the states lies in shells that aren't named, such as most elements' outer s, or in no orbital, as between the atoms. Most metals' empty p shells aren't projected on, so their neighbours' counts and shares take in part of that weight.", "The remaining notes are on the crystal's structure and ground state.", "r²SCAN can give a metal moments that are too large, or that the real one lacks, and can choose the wrong order."], "caution": "The crystal's structure or ground state is in some doubt; see the notes after the results.", "structure": {"cell": {"a": 3.454, "c": 6.105}, "sites": [["Li", "1a", 0, 0, 0], ["V", "1b", 0, 0, 0.5], ["S", "2d", "1/3", "2/3", 0.2693]], "relaxed_in": "r²SCAN", "starting_structure": "a measured one from the Crystallography Open Database"}, "values": {"filled_shells": {"V 3d": {"electrons_per_atom": 3.7, "centre_eV": -2.16, "lower_mark_eV": -5.7, "upper_mark_eV": -0.3}, "S 3p": {"electrons_per_atom": 4.9, "centre_eV": -3.47, "lower_mark_eV": -5.2, "upper_mark_eV": -1.6}}, "states_at_the_fermi_level_per_eV_per_atom": 0.11, "mean_states_per_eV_per_atom_in_ranges_from_the_fermi_level": {"−1.5 to 0 eV": 0.4, "−0.3 to 0 eV": 0.36, "0 to 0.3 eV": 0.16, "0 to 1.5 eV": 0.22}, "shares_at_the_fermi_level_percent": {"V 3d": 74, "S 3p": 24, "the rest": 2}, "states_at_the_fermi_level_per_eV_per_atom_of_its_element": {"V 3d": 0.33, "S 3p": 0.052}}, "ground_state": {"method": "r²SCAN", "program": "our DFT code", "energy_above_hull_meV_per_atom": 0, "magnetic_order": "antiferromagnetic", "kind_of_order_is_decided_in_this_method": false}, "notes_on_the_results": {"notes": ["Within 1.5 eV of the Fermi level the density of states, per eV and atom and averaged over about 0.1 eV, is highest (0.90) at −0.55 eV. It stays above half of that from −0.72 to −0.18 eV. Unaveraged, it is under 0.002, as in a gap or a very light band, from about +0.67 to +0.92 eV.", "The remaining notes are on the crystal's structure and ground state.", "The magnetic order is undecided, since the states that were compared may fill their orbitals differently.", "In its magnetic order, a distortion strains the crystal by up to 1.0%, which is averaged out in the structure that is given.", "The ground state's bands, in r²SCAN, touch or overlap only slightly, and that functional can close a real gap."]}, "run_times": {"this_property": ["Our DFT code, r²SCAN single point with density of states (8 atoms, 360 k-points, 2,299-point k-mesh for the density of states, spin-polarised): 47 s on 16 vCPUs (AMD EPYC)."]}}